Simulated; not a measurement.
{"formula": "FeRh8", "space_group": "I4/mmm", "property": "magnetocrystalline anisotropy and orbital moments", "method": {"name": "r²SCAN with spin–orbit coupling, in the projected form, by second variation, summed by tetrahedra", "program": "dft", "known_error": "On 20 ferromagnetic metals in our tests, given their measured structures and orders, it had the measured easy direction for 16 and the anisotropy constant within a factor of two for 10, but another order can reverse its sign. r²SCAN has no unique form for spins that can tilt. On 60 random magnets with small cells, in the DFT code but with smearing, older PAW data and coarser k-meshes, the spin–orbit part in its multicollinear form, which we trust less, differed from the projected form's by a median of 21%, and had the other sign for 6. In the projected form, second variation came within 10% of self-consistent runs for 56 of the 58 of those that had both."}, "notes": ["The anisotropy is for 0 K, and includes the dipolar energy. We haven't tested the orbital moments against measurements.", "An element's sites are numbered as they come in the structure.", "The remaining notes are on the crystal's structure and ground state.", "r²SCAN puts the magnetic metals Cr, Fe and Co too low in energy beside many of their compounds, so one that has been made can seem unstable, most of all where that element is among its competing phases.", "r²SCAN can give a metal moments that are too large, or that the real one lacks, and can choose the wrong order."], "structure": {"cell": {"a": 8.039, "c": 3.788}, "sites": [["Fe", "2a", 0, 0, 0], ["Rh", "8h", 0.3347, 0.3347, 0], ["Rh", "8i", 0.3323, 0, 0]], "relaxed_in": "r²SCAN", "starting_structure": "a calculated one from the Alexandria database"}, "values": {"anisotropy_constant_MJ_per_m3": 1.91, "anisotropy_energy_meV_per_magnetic_atom": 1.5, "easy_axis": "c", "direction_is_clear_of_the_k_point_error": true, "spin_magnetisation_T": 0.17, "orbital_moments_μB": {"spins along c": {"Fe": 0.062, "Rh1": 0.026, "Rh2": 0.014}, "spins along a": {"Fe": 0.061, "Rh1": 0.029, "Rh2": 0.01}}}, "ground_state": {"method": "r²SCAN", "program": "dft", "energy_above_hull_meV_per_atom": 35, "magnetic_order": "ferromagnetic"}, "notes_on_the_results": {"notes": ["Spin–orbit coupling is added to the collinear state by second variation. In r²SCAN the spin moments within atomic spheres are Fe 3.26, Rh1 −0.22, Rh2 −0.12 μB.", "The easy axis is c. Spins at right angles to it, along a, cost 1.46 meV per magnetic atom more, so K = 1.91 MJ/m³, to within about 0.17 from the k-points and how they are summed.", "In meV per magnetic atom, the energy along a less that along c is made of +1.19 from spin–orbit coupling in second variation with smearing, +0.26 from removing the smearing and +0.02 from the dipolar fields between the atoms (without a sample's shape). Half the change in each element's spin–orbit energy is Fe +0.04, Rh +1.11. That splits what two elements cause together equally between them, and would add up to the first part if second order were exact.", "Orbital moments are means over a site's atoms, projected on orthogonalised (Löwdin) atomic orbitals, in second variation, and positive where parallel to the atom's spin.", "The anisotropy field 2|K|/M would be 27.9 T and the hardness 9.00, but no field, magnetic hardness or energy product is given as a value where μ₀M is under 0.2 T.", "The dipolar part is summed over the spin density of the run without spin–orbit coupling. It leaves out each atom's field on itself, taking an atom to be all the points that lie nearest to it.", "In its projected form, r²SCAN sees the spin density only along the direction that is being tested, so a tilt of the spins away from that direction has no exchange field.", "The finest k-mesh has 9,720 points. The directions' energies are summed on it by tetrahedra, which have no smearing but converge more slowly with the k-mesh. The density, the spin and orbital moments and the elements' shares have a Gaussian smearing of 0.1 eV. The PAW data and the cutoff, of 561 eV, are the defaults of the DFT code."]}, "run_times": {"this_property": ["r²SCAN single point (9 atoms, 360 k-points, spin-polarised): 32 s on 4 vCPUs (Intel Xeon).", "NumPy and SciPy, dipolar sum over the spin density: 7 s on 4 vCPUs (Intel Xeon).", "r²SCAN single point with force-theorem magnetic anisotropy, continued from the converged state, 2 runs (9 atoms, 360 k-points, spin-polarised): 4.9 min (2,880-point k-mesh for the non-self-consistent bands) and 8.6 min (9,720-point k-mesh for the non-self-consistent bands) on 4 vCPUs (Intel Xeon).", "Together these used 57 vCPU-minutes."]}}